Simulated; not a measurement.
{"material": "amorphous SiO₂/largely crystalline HfO₂ with an oxide layer of 50% P and 50% V, at 10.9×10¹⁴ cations/cm²", "family": "thinner and thicker dipole layers between amorphous silica and largely crystalline hafnia", "design": {"dopant": "P", "codopant": "V", "share": 50, "cations": 12}, "added_cations_1e14_per_cm2": {"P": 5.44, "V": 5.44}, "method": "Learned potentials made this structure. NEP89 quenched the two films, and PET-MAD relaxed them, and then, with every mass set to 25 u, melted the middle of the stack at 5000 K, held it at 3200 K for 4.5 ps, cooled it to 1400 K in 9 ps and then to 100 K, and relaxed it. r²SCAN at 500 eV (PAW, Γ point, dipole correction) then relaxed it for up to 12 steps, towards 0.12 eV/Å. Atoms tagged 0 stayed where the potentials put them, and those tagged 2 moved as one body. The undoped stacks' and crystalline oxides' values were calculated beforehand in the DFT code, with the same PAW files. A threshold shift is the vacuum step of a blank, which is the same stack with a layer of HfO₂, less this stack's. In trials with P alone, at eight cations a cell, no chain of bonds joined the silica to the hafnia in 3 of 16 cells. The shift of such a cell is that of two separate faces with the oxide between them, and not of a bonded gate stack. The blank's layer has as many cations as this one. What HSE06 adds to the blank is taken from a blank with eight. No cell was tested for whether bonds still join the silica to the hafnia.", "check_against_measurements": "At this dose the method failed its check. With La, Al and Y, mean shifts from the blank were 0.37 V off, where predicting no shift gives 0.29, though the three came out in the measured order. From the stack with no layer, which wasn't the check's zero, they were 0.20 V off. The measured values were interpolated or scaled from other doses, and the other elements and quantities are unchecked at this one. No measured shift was compared for P. No measured shift was compared for V.", "limits": "There is no silicon channel, gate metal or fixed charge, and the layer was put at the interface by hand. The potentials have no explicit long-range electrostatics. PET-MAD's energies favour large dipoles more than r²SCAN's do, so it probably exaggerates differences between layers. The slab's free faces can set its gap. The melt's height is fixed by an assumed volume for each oxide, which the added thickness mostly repeats.", "note": "This is one small glass. Its step scatters from glass to glass by 0.6 to 1.2 V, depending on the layer, so only the mean of many is a prediction. A state's shares are as the DFT code divides it among the atoms, and another division would give other shares.", "zero_of_the_shifts": "The blank only adds HfO₂ to HfO₂, which should shift nothing, yet its vacuum step lies 0.41 ± 0.05 V from that of the stack with no layer, for an unknown cause. So the zero of these shifts is unsure by about that much, and those from the blank were mostly more negative than the measured ones.", "r2SCAN": {"vacuum_step_hafnia_less_silica_eV": -2.134, "slab_gap_eV": 0.994, "highest_filled_state_shares": {"O": 0.95, "Si": 0.01, "Hf": 0.0, "V": 0.0, "P": 0.04}, "lowest_empty_state_shares": {"O": 0.25, "Si": 0.01, "Hf": 0.0, "V": 0.73, "P": 0.01}, "threshold_shift_V": 0.666, "largest_force_left_eV_per_angstrom": 0.601, "dopants": {"P": {"effective_coordination_number": 3.93, "oxygen_bond_angstrom": 1.536, "share_of_its_oxygens_on_Si": 0.17, "share_of_its_oxygens_on_Hf": 0.54}, "V": {"effective_coordination_number": 3.63, "oxygen_bond_angstrom": 1.7, "share_of_its_oxygens_on_Si": 0.22, "share_of_its_oxygens_on_Hf": 0.26}}, "Si_O_Si_bridges": 44, "oxygens_on_one_Si": 9, "O_O_bonds": 0}, "structure_from_the_learned_potentials": {"cell_angstrom": [10.5, 10.5, 32.0], "elements": "O O Si O O O O O O O Si O O O Si Si O O Si Si O O Si Si O O Si O Si Si O Si Si Si Si Si O Si Si O Si O Si O O O O O Si O O O O O O Si O O O O O O O Si O O Si O O O O O O Hf Hf Hf O O O Hf O O O O O Hf O O O Hf Hf Hf O O O Hf O O O O O Hf O O O O O O O Hf O O O O Hf O Hf O O Hf Hf O O O Hf O O O O O Hf O Hf Hf Hf Hf O Hf O O O Hf O Hf V P O O O O O O O O P O O O O V O O P O O O V O P O V O O O O O O V O P O O P V O O", "tags": "101000101101001011110110100000111000111111111010111100001000001000010111221122212111221111121222212112122121221211111212211122222221111211122221111111111111111111111111111111111111111111", "positions_angstrom": [[8.459, 8.491, 10.021], [10.096, 2.97, 6.023], [0.938, 9.469, 11.023], [10.276, 7.886, 8.146], [8.275, 9.634, 7.502], [0.673, 5.413, 7.264], [8.228, 4.341, 10.647], [6.567, 9.819, 5.358], [1.051, 6.041, 9.576], [10.464, 10.363, 11.934], [7.968, 6.648, 6.372], [6.702, 4.731, 12.831], [10.433, 0.871, 7.567], [6.603, 4.826, 8.364], [7.726, 7.754, 11.265], [10.237, 1.318, 6.012], [3.374, 0.732, 13.597], [9.62, 2.163, 13.324], [5.838, 3.391, 9.135], [1.824, 5.519, 10.87], [8.426, 7.992, 5.516], [3.549, 1.736, 11.204], [5.364, 4.326, 13.645], [3.906, 7.888, 7.922], [2.995, 6.615, 11.097], [9.047, 0.356, 5.388], [1.273, 0.52, 8.398], [5.052, 3.951, 6.542], [8.095, 9.594, 5.89], [8.754, 8.41, 8.454], [4.84, 2.867, 13.201], [3.563, 8.141, 10.956], [2.133, 2.416, 10.705], [2.573, 0.771, 5.858], [4.541, 2.48, 6.993], [5.128, 10.182, 6.023], [2.518, 9.328, 11.365], [9.872, 1.405, 11.814], [10.381, 6.956, 12.272], [8.782, 6.886, 12.156], [6.844, 4.965, 11.219], [7.169, 9.016, 12.136], [4.406, 1.484, 12.523], [2.38, 4.029, 10.664], [8.456, 0.403, 19.837], [2.347, 10.496, 7.294], [5.562, 4.186, 15.275], [4.578, 6.407, 7.773], [8.622, 3.134, 9.601], [9.451, 2.004, 10.361], [6.684, 6.558, 10.881], [5.596, 4.066, 10.593], [7.896, 7.128, 7.941], [5.435, 1.147, 6.705], [3.135, 2.264, 6.197], [9.962, 4.317, 6.985], [7.192, 2.503, 9.082], [4.354, 2.448, 8.599], [2.32, 7.533, 7.683], [6.473, 6.124, 6.014], [8.878, 5.3, 6.262], [1.109, 0.936, 5.178], [4.083, 8.405, 9.45], [0.96, 6.769, 8.158], [9.624, 3.639, 8.432], [4.681, 8.892, 6.908], [5.628, 5.337, 7.165], [1.813, 1.811, 9.225], [3.78, 10.468, 5.099], [0.384, 7.976, 11.155], [0.968, 2.088, 11.747], [0.864, 9.907, 9.476], [5.711, 5.609, 24.891], [6.965, 2.107, 26.472], [5.255, 7.826, 19.622], [6.181, 2.241, 22.726], [8.434, 5.611, 25.077], [5.711, 2.107, 24.89], [5.673, 0.358, 26.847], [3.543, 0.365, 21.477], [5.672, 7.364, 26.846], [1.684, 0.623, 22.158], [3.452, 7.477, 20.6], [7.304, 2.301, 20.94], [0.419, 3.859, 26.838], [9.55, 7.359, 25.365], [3.056, 7.689, 16.741], [10.146, 7.299, 23.152], [7.218, 7.924, 19.788], [0.386, 2.1, 22.788], [4.534, 9.036, 16.255], [6.968, 9.106, 26.472], [7.072, 0.433, 22.848], [3.186, 2.11, 25.086], [5.714, 9.104, 24.888], [9.548, 3.859, 25.364], [0.419, 0.358, 26.839], [7.132, 3.968, 22.917], [8.435, 9.108, 25.078], [10.065, 8.974, 20.869], [2.373, 6.039, 22.264], [4.298, 7.362, 25.376], [4.225, 5.439, 13.393], [8.115, 7.357, 26.895], [2.86, 3.859, 26.898], [6.926, 7.448, 22.69], [5.672, 3.861, 26.847], [9.92, 2.2, 20.914], [8.113, 3.859, 26.89], [1.71, 9.108, 26.472], [10.429, 5.045, 20.807], [0.418, 7.359, 26.839], [4.468, 0.23, 23.258], [1.755, 3.63, 22.622], [6.118, 5.618, 22.828], [4.575, 3.929, 23.322], [0.364, 5.4, 22.692], [0.462, 5.603, 24.882], [2.275, 8.626, 22.392], [1.712, 5.607, 26.471], [6.967, 5.609, 26.472], [4.311, 7.389, 23.077], [9.788, 3.817, 23.287], [4.996, 5.38, 21.199], [9.549, 0.36, 25.366], [3.183, 9.112, 25.086], [2.859, 0.36, 26.901], [3.184, 5.611, 25.085], [0.458, 2.107, 24.884], [8.115, 0.358, 26.894], [4.3, 0.36, 25.377], [9.834, 0.368, 23.266], [8.797, 8.948, 19.37], [0.297, 9.2, 22.635], [6.087, 9.273, 22.824], [4.3, 3.861, 25.375], [2.26, 3.55, 19.998], [3.51, 4.085, 21.658], [1.456, 5.919, 18.345], [0.46, 9.104, 24.884], [8.432, 2.108, 25.078], [1.712, 2.108, 26.47], [2.858, 7.359, 26.899], [0.04, 3.742, 19.371], [9.92, 1.53, 14.872], [2.658, 1.017, 14.923], [8.779, 2.771, 18.949], [9.998, 7.568, 18.392], [3.296, 4.997, 16.395], [5.028, 8.997, 18.127], [3.162, 0.008, 15.944], [0.454, 9.13, 15.944], [0.728, 5.594, 12.096], [4.521, 6.243, 18.478], [6.912, 0.007, 11.568], [5.036, 9.439, 21.054], [1.151, 0.917, 14.751], [4.679, 8.144, 12.134], [4.436, 2.208, 21.431], [3.132, 6.18, 17.491], [2.742, 7.727, 13.959], [5.68, 0.494, 12.487], [3.114, 7.387, 22.069], [4.092, 2.981, 17.931], [6.498, 0.01, 10.164], [5.176, 7.67, 14.915], [2.699, 2.364, 18.79], [1.217, 2.443, 18.029], [0.037, 6.283, 17.812], [9.682, 5.062, 18.099], [10.182, 7.909, 15.342], [9.818, 2.705, 15.9], [0.156, 7.61, 13.736], [8.116, 0.817, 12.05], [8.432, 8.332, 15.386], [8.623, 0.305, 15.233], [0.101, 6.416, 16.266], [4.515, 3.057, 16.168], [8.322, 9.682, 17.472], [7.907, 9.684, 16.021], [2.978, 0.852, 19.495], [6.423, 9.772, 15.804], [8.521, 1.874, 20.171], [4.194, 7.218, 13.58], [2.972, 2.47, 15.376], [5.383, 1.75, 16.097]]}, "structure_after_r2SCAN": {"cell_angstrom": [10.5, 10.5, 32.0], "elements": "O O Si O O O O O O O Si O O O Si Si O O Si Si O O Si Si O O Si O Si Si O Si Si Si Si Si O Si Si O Si O Si O O O O O Si O O O O O O Si O O O O O O O Si O O Si O O O O O O Hf Hf Hf O O O Hf O O O O O Hf O O O Hf Hf Hf O O O Hf O O O O O Hf O O O O O O O Hf O O O O Hf O Hf O O Hf Hf O O O Hf O O O O O Hf O Hf Hf Hf Hf O Hf O O O Hf O Hf V P O O O O O O O O P O O O O V O O P O O O V O P O V O O O O O O V O P O O P V O O", "tags": "101000101101001011110110100000111000111111111010111100001000001000010111221122212111221111121222212112122121221211111212211122222221111211122221111111111111111111111111111111111111111111", "positions_angstrom": [[8.497, 8.485, 10.04], [10.096, 2.97, 6.023], [1.003, 9.48, 11.064], [10.276, 7.886, 8.146], [8.275, 9.634, 7.502], [0.673, 5.413, 7.264], [8.271, 4.388, 10.64], [6.567, 9.819, 5.358], [1.068, 6.103, 9.604], [10.566, 10.412, 11.971], [7.968, 6.648, 6.372], [6.797, 4.677, 12.843], [10.433, 0.871, 7.567], [6.603, 4.826, 8.364], [7.782, 7.81, 11.326], [10.237, 1.318, 6.012], [3.536, 0.868, 13.702], [9.836, 2.122, 13.479], [5.86, 3.411, 9.135], [1.836, 5.526, 10.876], [8.426, 7.992, 5.516], [3.564, 1.726, 11.215], [5.484, 4.381, 13.738], [3.906, 7.888, 7.922], [3.028, 6.584, 11.175], [9.047, 0.356, 5.388], [1.273, 0.52, 8.398], [5.052, 3.951, 6.542], [8.095, 9.594, 5.89], [8.754, 8.41, 8.454], [4.686, 3.13, 13.094], [3.593, 8.105, 10.989], [2.165, 2.437, 10.696], [2.573, 0.771, 5.858], [4.541, 2.48, 6.993], [5.128, 10.182, 6.023], [2.585, 9.324, 11.39], [9.952, 1.44, 11.892], [10.425, 6.919, 12.407], [8.824, 6.982, 12.28], [6.888, 4.983, 11.237], [7.218, 9.096, 12.186], [4.458, 1.636, 12.533], [2.411, 4.047, 10.624], [8.755, 0.567, 20.36], [2.347, 10.496, 7.294], [5.785, 3.855, 15.271], [4.578, 6.407, 7.773], [8.648, 3.146, 9.625], [9.454, 2.043, 10.454], [6.748, 6.593, 10.967], [5.637, 4.1, 10.595], [7.896, 7.128, 7.941], [5.435, 1.147, 6.705], [3.135, 2.264, 6.197], [9.962, 4.317, 6.985], [7.214, 2.522, 9.106], [4.354, 2.448, 8.599], [2.32, 7.533, 7.683], [6.473, 6.124, 6.014], [8.878, 5.3, 6.262], [1.109, 0.936, 5.178], [4.098, 8.357, 9.473], [0.96, 6.769, 8.158], [9.624, 3.639, 8.432], [4.681, 8.892, 6.908], [5.628, 5.337, 7.165], [1.808, 1.809, 9.235], [3.78, 10.468, 5.099], [0.465, 8.003, 11.373], [1.014, 2.164, 11.772], [0.901, 9.894, 9.504], [5.908, 5.665, 25.704], [7.162, 2.163, 27.286], [5.66, 8.413, 20.253], [6.341, 2.242, 23.548], [8.631, 5.667, 25.891], [5.908, 2.164, 25.704], [5.87, 0.414, 27.66], [3.696, 0.399, 22.306], [5.869, 7.42, 27.66], [1.879, 0.7, 23.08], [4.02, 7.565, 21.335], [7.43, 2.182, 21.736], [0.616, 3.916, 27.652], [9.747, 7.416, 26.179], [4.197, 7.584, 16.944], [10.438, 7.398, 23.932], [7.617, 8.321, 20.301], [0.538, 2.174, 23.616], [5.155, 9.406, 16.662], [7.165, 9.162, 27.286], [7.311, 0.469, 23.776], [3.383, 2.166, 25.9], [5.911, 9.161, 25.702], [9.745, 3.916, 26.178], [0.616, 0.415, 27.653], [7.285, 3.973, 23.71], [8.632, 9.165, 25.892], [10.374, 9.174, 21.641], [2.588, 6.17, 22.852], [4.495, 7.418, 26.19], [4.666, 5.778, 13.879], [8.312, 7.414, 27.709], [3.057, 3.916, 27.712], [7.077, 7.479, 23.413], [5.869, 3.918, 27.661], [10.045, 2.228, 21.767], [8.31, 3.916, 27.704], [1.908, 9.164, 27.285], [10.601, 5.15, 21.616], [0.615, 7.416, 27.653], [4.697, 0.285, 24.08], [1.921, 3.719, 23.386], [6.255, 5.62, 23.598], [4.708, 3.983, 24.128], [0.609, 5.477, 23.482], [0.659, 5.66, 25.696], [2.592, 8.742, 22.945], [1.909, 5.663, 27.284], [7.164, 5.666, 27.285], [4.499, 7.433, 23.873], [9.992, 3.912, 24.099], [5.182, 5.272, 21.976], [9.746, 0.416, 26.18], [3.38, 9.168, 25.9], [3.056, 0.416, 27.715], [3.381, 5.667, 25.898], [0.655, 2.164, 25.698], [8.312, 0.414, 27.707], [4.497, 0.416, 26.191], [10.044, 0.408, 24.083], [9.327, 9.15, 19.993], [0.59, 9.303, 23.437], [6.316, 9.329, 23.659], [4.497, 3.918, 26.188], [2.438, 3.552, 20.669], [3.691, 4.05, 22.391], [2.355, 6.599, 18.731], [0.658, 9.161, 25.698], [8.629, 2.165, 25.891], [1.91, 2.165, 27.284], [3.055, 7.416, 27.713], [0.261, 3.79, 20.239], [10.284, 1.75, 15.067], [3.049, 1.142, 15.127], [8.881, 3.069, 19.866], [10.571, 7.628, 19.152], [4.453, 4.845, 17.41], [5.232, 9.401, 18.664], [3.629, 0.095, 16.075], [1.091, 9.107, 15.804], [0.719, 5.547, 12.087], [5.232, 6.633, 19.219], [7.024, 0.114, 11.665], [5.373, 9.689, 21.834], [1.523, 1.16, 15.151], [4.738, 8.166, 12.151], [4.605, 2.215, 22.244], [4.066, 6.361, 18.084], [2.97, 7.84, 14.163], [5.795, 0.712, 12.54], [3.439, 7.458, 22.724], [3.664, 2.567, 18.259], [6.669, 0.143, 10.25], [5.483, 8.449, 14.92], [2.659, 2.163, 19.518], [1.042, 2.151, 19.058], [0.826, 6.545, 18.415], [10.85, 5.131, 18.746], [10.68, 7.853, 15.6], [10.138, 3.054, 15.917], [0.213, 7.245, 13.992], [8.238, 0.862, 12.233], [9.015, 8.452, 15.914], [9.212, 0.44, 15.766], [0.628, 6.651, 16.873], [4.863, 3.164, 16.624], [9.201, 9.804, 18.0], [8.622, 9.81, 16.614], [3.115, 0.726, 20.37], [7.113, 9.894, 16.586], [8.688, 1.975, 20.941], [4.49, 7.563, 13.804], [3.524, 2.538, 15.585], [5.851, 2.005, 17.065]]}, "run_times": ["melt and quench of 2 cells with the learned potential PET-MAD, 64 runs (186 atoms): 2,482 to 6,458 s each on 4 vCPUs (AMD EPYC, Intel Xeon).", "r²SCAN relaxation, 127 runs (186 atoms): 178 to 1,046 s each on 16 vCPUs (AMD EPYC, Intel Xeon).", "HSE06 single point, 4 runs (186 atoms): 775 to 1,343 s each on 16 vCPUs (AMD EPYC, Intel Xeon)."]}